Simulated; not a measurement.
{"formula": "C6H12CaMnO12", "space_group": "C2/c", "property": "band gap and magnetic moments under pressure", "method": {"name": "r²SCAN+U+rVV10 (U = 1.7 eV on Mn), from cells of slightly less and more volume with the shape and atoms relaxed, at 0 K", "program": "dft", "known_error": "In our tests of r²SCAN on nine mostly stiff crystals without moments, the gap's dE/d ln V was on average 1.0 eV from the measured one and its dE/dP 7 meV per GPa, though a soft crystal's error per GPa can be many times that, and those tests say nothing of a magnet's slopes."}, "notes": ["Its molecules, chains or layers are only weakly bound to one another, so the modulus, and any slope per GPa, is rough.", "The remaining notes are on the crystal's structure and ground state.", "In our tests on oxides of divalent Mn or Ni, the gap in r²SCAN with a U was mostly too narrow, by up to 1.8 eV.", "r²SCAN+U+rVV10 can choose the wrong magnetic order, or give one to a crystal that really has none."], "caution": "The crystal's structure or ground state is in some doubt; see the notes after the results.", "values": {"gap_slope_with_pressure_meV_per_GPa": -78.3, "gap_slope_with_log_volume_eV": 2.32, "least_direct_gap_slope_with_log_volume_eV": 2.26, "log_moment_slope_with_log_volume": 0.0, "hydrostatic_bulk_modulus_GPa": 29.6}, "structure": {"cell": {"a": 13.504, "b": 7.529, "c": 13.165, "beta": 119.27}, "sites": [["Ca", "4e", 0, 0.117, 0.25], ["Mn", "4c", 0.25, 0.25, 0], ["H", "8f", 0.0344, 0.1983, 0.9738], ["H", "8f", 0.0952, 0.3055, 0.0904], ["H", "8f", 0.119, 0.3872, 0.6246], ["H", "8f", 0.1482, 0.3231, 0.445], ["H", "8f", 0.1647, 0.1406, 0.5087], ["H", "8f", 0.2542, 0.3399, 0.7442], ["C", "8f", 0.1248, 0.175, 0.7348], ["C", "8f", 0.1559, 0.4912, 0.2869], ["C", "8f", 0.1639, 0.3553, 0.717], ["O", "8f", 0.0702, 0.0771, 0.6478], ["O", "8f", 0.1088, 0.2155, 0.4478], ["O", "8f", 0.0992, 0.2763, 0.0201], ["O", "8f", 0.1089, 0.3516, 0.2323], ["O", "8f", 0.1484, 0.1224, 0.8361], ["O", "8f", 0.1993, 0.4943, 0.8965]], "relaxed_in": "r²SCAN+U+rVV10 (U = 1.7 eV on Mn)", "starting_structure": "a measured one from the Crystallography Open Database"}, "ground_state": {"method": "r²SCAN+U+rVV10", "program": "dft", "energy_above_hull_meV_per_atom": 71, "band_gap_eV": 3.25, "magnetic_order": "ferromagnetic", "kind_of_order_is_decided_in_this_method": false}, "notes_on_the_results": {"notes": ["With 2% less and more volume (steps of 0.02 in ln V), and the shape and atoms relaxed, in the same magnetic order, the pressure changes by +0.64 and −0.54 GPa, which is a bulk modulus of 29.6 GPa. Each 1% of volume changes a by 0.73%, b by 0.00% and c by 0.26%, and the angles too.", "The r²SCAN+U+rVV10 gap changes by −50 meV when squeezed and by +43 meV when stretched, so dE/d ln V is 2.32 eV and dE/dP is −78.3 meV per GPa.", "The least direct gap changes by −50 meV when squeezed and by +40 meV when stretched, so its dE/d ln V is 2.26 eV and its dE/dP is −76.2 meV per GPa.", "The integral of the spin density's size, which is 0.16 μB per atom, changes by 0.00% when squeezed and by 0.00% when stretched, so d ln m/d ln V is 0.00. The net moment doesn't change.", "The remaining notes are on the crystal's structure and ground state.", "The magnetic order is undecided, since the lowest states are too close to rank with confidence.", "The gap depends on the order: in r²SCAN+U+rVV10 and on the same k-points, another state, with opposed spins and no net moment, has a gap that is 0.05 eV wider."]}, "run_times": {"this_property": ["r²SCAN+U+rVV10 relaxation in a fixed cell, 9 runs (64 atoms, 75 k-points, spin-polarised): from 46 s (1 step) to 3.0 min (10 steps) on 16 vCPUs (Intel Xeon), summing to 16 min.", "r²SCAN+U+rVV10 single point with band energies, 3 runs (64 atoms, 75 k-points, bands at 36 k-points, spin-polarised): 80 to 94 s each on 16 vCPUs (Intel Xeon), summing to 4.4 min.", "Together these used 5.5 vCPU-hours."]}}